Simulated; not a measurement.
{"formula": "Ti3Fe2Ga3", "space_group": "P-62m", "property": "relaxed structure and formation energy", "method": {"name": "r²SCAN", "program": "dft", "known_error": "On magnetic metals in our tests, it missed measured formation enthalpies by 0.08 eV per atom and volumes by 2% on average. Its competing phases and elements may have used any of our builds. Put on one zero, their energies agreed within 0.13 meV per atom in nine of ten, but about one magnetic run in fifty ended in another state."}, "notes": ["A learned potential took the relaxation's first steps, and DFT finished it. No distortion of lower symmetry was looked for, except any that an order of spins or orbitals brings, so the crystal may be unstable against one.", "The hull is built from a list of measured and predicted phases of these elements, in the same method. Most of those were relaxed by a learned potential and then loosely by DFT, which in a few left the potential's cell as it was.", "In our tests the cohesive energies of 22 transition metals missed by 0.4 eV per atom on average, and a compound carries its elements' errors in proportion.", "The states at the Fermi level are averaged over about 0.1 eV.", "The formation energy is relative to ω-Ti (lower in r²SCAN than its usual form), ferromagnetic bcc Fe and α-Ga.", "Our list of phases has no other structure of this formula, so none was compared.", "r²SCAN puts the magnetic metals Cr, Fe and Co too low in energy beside many of their compounds, so one that has been made can seem unstable, most of all where that element is among its competing phases. In our tests, the formation energies of CoSb, Co₂P, Zr₂Co, HfCo₂, FeGe, FeSi and Cr₃Si lay about 0.1 to 0.2 eV per atom above measured ones, but those of Pt's alloys with Cr or Fe (CrPt₃, FePt, FePt₃ and Fe₃Pt) lay about as far below.", "r²SCAN can give a metal moments that are too large, or that the real one lacks, and can choose the wrong order."], "values": {"formation_energy_eV_per_atom": -0.325, "energy_above_hull_meV_per_atom": 88, "cohesive_energy_eV_per_atom": 4.31, "band_gap_eV": 0.0, "states_at_fermi_level_per_eV_per_atom": 0.6, "unenhanced_sommerfeld_coefficient_mJ_per_K2_per_mol_of_atoms": 1.41, "density_g_per_cm3": 6.58, "volume_Å3_per_atom": 14.66, "magnetic_order": "ferrimagnetic", "kind_of_order_is_decided_in_this_method": true, "net_moment_μB_per_formula_unit": 1.75, "dimensions_of_bonding": 3, "is_polar": false, "nearest_neighbours_Å": {"Ti–Fe": 2.51, "Fe–Ga": 2.6}, "neighbours": {"Ti": "4 Fe at 2.51 Å, 6 Ga (2 at 2.76 and 4 at 2.87 Å) and 2 Ti at 3.07 Å", "Fe": "6 Ti at 2.51 Å and 3 Ga at 2.60 Å", "Ga": "2 Fe at 2.60 Å, 4 Ga (2 at 2.70 and 2 at 3.07 Å) and 6 Ti (2 at 2.76 and 4 at 2.87 Å)"}, "shortest_distances_of_other_pairs_Å": {"Fe–Fe": 3.07}, "lowest_mixture_of_other_formulas": [{"formula": "Ti2Fe3Ga", "space_group": "P6_3/mmc", "share_of_atoms": 0.5, "formation_energy_eV_per_atom": -0.316, "structure_is_by_analogy": true}, {"formula": "Ti2Ga3", "space_group": "P4/m", "share_of_atoms": 0.417, "formation_energy_eV_per_atom": -0.507, "structure_is_from": "the Materials Project"}, {"formula": "TiGa", "space_group": "P4/mmm", "share_of_atoms": 0.083, "formation_energy_eV_per_atom": -0.527, "structure_is_from": "the Materials Project"}], "energy_above_that_mixture_meV_per_atom": 88}, "structure": {"cell": {"a": 6.645, "c": 3.067}, "sites": [["Ti", "3f", 0.4202, 0, 0], ["Fe", "2d", "1/3", "2/3", 0.5], ["Ga", "3g", 0.7652, 0, 0.5]], "relaxed_in": "r²SCAN", "before_relaxation": {"source": "a calculated one, made by putting other elements into a structure from the Materials Project or the Crystallography Open Database and relaxing it with the learned potential PET-OMat", "space_group": "P-62m", "cell": {"a": 6.676, "c": 3.006}, "sites": [["Ti", "3f", 0.4236, 0, 0], ["Fe", "2d", "1/3", "2/3", 0.5], ["Ga", "3g", 0.7651, 0, 0.5]]}}, "run_times": {"relaxation_and_ground_state": ["r²SCAN single point, 3 runs (8 atoms, spin-polarised): from 23 s (128 k-points) to 93 s (432 k-points, light settings) on 4 vCPUs (Intel Xeon), summing to 3.1 min.", "r²SCAN relaxation, 4 runs (spin-polarised): from 47 s (8 atoms, 468 k-points, 6 steps) to 3.8 min (32 atoms, 108 k-points, 6 steps) on 4 vCPUs, summing to 11 min.", "r²SCAN single point, 20 runs: from 9 s (8 atoms, 468 k-points, light settings) to 2.6 min (16 atoms, 512 k-points, spin-polarised) on 4 vCPUs, summing to 17 min.", "r²SCAN single point with band energies (8 atoms, 1,024 k-points, bands at 172 k-points, spin-polarised): 49 s on 4 vCPUs (AMD EPYC 9R45).", "Together these used 2.1 vCPU-hours."]}}